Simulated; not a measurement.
{"formula": "Li2NdTmSe4", "space_group": "P2/m", "property": "refractive index and optical absorption", "method": {"name": "r²SCAN by independent particles, moved to HSE06's gap, without excitons, local fields, phonons or spin–orbit coupling", "program": "our DFT code", "known_error": "We have no test with 4f electrons held in the core, and in our tests on 54 other crystals with direct gaps over 1.2 eV, it missed the refractive index measured below the gap by 3% on average."}, "notes": ["The 4f electrons of Nd and Tm are held in the core, so every transition from or to them is missing, and the real crystal can absorb light below these onsets.", "The onsets share the error of HSE06's gap. In our tests on six semiconductors with 4f electrons in the core, HSE06's gap was narrower than the measured one, mostly an edge of absorption, by 0.35 eV on average and by up to 0.6.", "The remaining notes are on the crystal's structure and ground state.", "Nd and Tm are calculated as trivalent, with their 4f electrons held in the core, so those moments and levels are left out. Their PAW files are pslibrary's, regenerated with an added f projector that was set by agreement with VASP.", "Tm's empty 4f level may really lie below the conduction band, and narrow the gap.", "The gap in r²SCAN is typically 20 to 30% too narrow, by our tests."], "values": {"refractive_index_at_long_wavelengths": 2.49, "electronic_permittivity": 6.19, "refractive_index_at_589_nm": 2.68, "refractive_index_at_589_nm_by_polarisation": {"nearly perpendicular to the bc plane": 2.57, "along b": 2.72, "at 3° from c": 2.74}, "birefringence_at_long_wavelengths": 0.118, "birefringence_at_589_nm": 0.163, "abbe_number": null, "onset_of_direct_absorption_at_1_per_μm_eV": 3.15, "onset_above_band_gap_eV": 0.91, "onset_of_direct_absorption_at_10_per_μm_eV": 3.35, "direct_absorption_at_589_nm_per_μm": 0, "efficiency_of_an_ideal_solar_cell_0.5_μm_thick_by_direct_absorption_percent": 5.1}, "structure": {"cell": {"a": 6.923, "b": 4.1, "c": 7.112, "beta": 110.01}, "sites": [["Li", "1a", 0, 0, 0], ["Li", "1f", 0, 0.5, 0.5], ["Nd", "1e", 0.5, 0.5, 0], ["Tm", "1g", 0.5, 0, 0.5], ["Se", "2m", 0.2443, 0, 0.737], ["Se", "2n", 0.2497, 0.5, 0.2603]], "relaxed_in": "r²SCAN", "starting_structure": "a calculated one from the Alexandria database"}, "ground_state": {"method": "r²SCAN", "program": "our DFT code", "energy_above_hull_meV_per_atom": 9, "magnetic_order_without_4f_moments": "none"}, "notes_on_the_results": {"notes": ["Every transition is moved up by 0.39 eV, which makes the least direct gap 2.24 eV, as in HSE06. That is also its band gap.", "The transition across r²SCAN's least direct gap, at Γ, is weak: its Kane energy 2|p|²/m is 0.05 eV, as a mean over polarisations. The first transition at that point whose mean Kane energy is 1 eV or more lies 1.08 eV higher.", "Direct absorption that is under 1 per μm, but can still matter in a thick piece, begins at the least direct gap of 2.24 eV.", "Some polarisation reaches 1 per μm at 2.97 eV, and at 3.30 eV all of them do, a spread of 0.33 eV. The first polarisation lies at 45° from c and the last at 34° from c, 79° apart.", "Up to 9 eV, the mean ε₂, smoothed by 0.1 eV, has peaks of 10 at 3.9 eV and 11 at 6.2 eV.", "The mean index rises by 0.1777 from 656 to 486 nm, for an Abbe number of 9.5, which doesn't count, since the crystal absorbs at or near those wavelengths.", "Sunlight (AM1.5G) offers 9.9 mA/cm² above the band gap of 2.24 eV, of which a film 500 nm thick on a mirror, with no reflection at its front, absorbs 2.9. With only the radiative loss of a perfect absorber with that gap, a film's efficiency would be 5.1%."]}, "run_times": {"this_property": ["Our DFT code, HSE06 single point with band energies (8 atoms, 54 k-points, bands at 6 k-points): 92 s on 16 vCPUs (Intel Xeon).", "Our DFT code, r²SCAN single point with independent-particle optics (8 atoms, 96 k-points, 24-point k-mesh for the optics, 92 bands, k·p interpolation between the k-points): 1.7 min on 4 vCPUs (Intel Xeon).", "Our DFT code, r²SCAN single point with independent-particle optics (8 atoms, 96 k-points, 1 k-point for the optics, 25 empty bands): 31 s on 4 vCPUs (Intel Xeon).", "Together these used 34 vCPU-minutes."]}}